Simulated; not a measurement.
{"formula": "PbGaNpO5", "space_group": "C2/c", "property": "relaxed structure and formation energy", "method": {"name": "r²SCAN", "program": "dft", "known_error": "On compounds of Pa to Cm in our tests, with or without rVV10, it missed over 50 measured formation enthalpies by 0.07 to 0.08 eV per atom and 147 volumes by 2.2% on average."}, "notes": ["A learned potential took the relaxation's first steps, and DFT finished it. No distortion of lower symmetry was looked for, except any that an order of spins or orbitals brings, so the crystal may be unstable against one.", "The values with spin–orbit coupling rest on a further run, with no atom moved and the spins started along c. All the others leave it out. With Pa to Cm we haven't tested the coupling's effect on the formation energy against measurement, and it can differ much between functionals and between programs.", "The hull is built from a list of measured and predicted phases of these elements, in the same method. Most of those were relaxed by a learned potential and then loosely by DFT, which in a few left the potential's cell as it was.", "In our tests the cohesive energies of Th to Cm missed by up to 1 eV per atom.", "Without spin–orbit coupling, which lowers free atoms of Tl, Pb, Bi and Po, the cohesive energy is too high.", "A label such as O1 counts that element's sites, in the structure's order.", "Our list of phases has no other structure of this formula, so none was compared.", "A partly filled 5f shell has several states in r²SCAN, and a calculation can end in one that is up to 0.1 eV per atom above the lowest, with another gap and another ranking of the magnetic orders.", "The moments on neptunium are the spins alone, without the orbital moment, which opposes the spin and is usually as large or larger. The real moments on neptunium, and their order, may be quite different, or they may vanish.", "Neptunium has no stable isotope, so this crystal is radioactive.", "With spin–orbit coupling a gap in r²SCAN is usually too narrow, so it needn't be nearer the real one than the gap without.", "r²SCAN can choose the wrong magnetic order, or give one to a crystal that really has none."], "caution": "Some of these results are doubtful; see the notes after them.", "structure": {"cell": {"a": 7.076, "b": 9.765, "c": 7.887, "beta": 114.38}, "sites": [["Pb", "4e", 0, 0.3222, 0.25], ["Ga", "4e", 0, 0.6846, 0.25], ["Np", "4a", 0, 0, 0], ["O", "4e", 0, 0.0795, 0.25], ["O", "8f", 0.1048, 0.2105, 0.6142], ["O", "8f", 0.1958, 0.4367, 0.9105]], "relaxed_in": "r²SCAN", "before_relaxation": {"source": "a calculated one from the Alexandria database", "space_group": "C2/c", "cell": {"a": 7.21, "b": 9.735, "c": 7.975, "beta": 114.55}, "sites": [["Pb", "4e", 0, 0.3272, 0.25], ["Ga", "4e", 0, 0.6841, 0.25], ["Np", "4a", 0, 0, 0], ["O", "4e", 0, 0.0739, 0.25], ["O", "8f", 0.1022, 0.2077, 0.6133], ["O", "8f", 0.1934, 0.4397, 0.9082]]}}, "values": {"formation_energy_eV_per_atom": -2.377, "energy_above_hull_meV_per_atom": 63, "cohesive_energy_eV_per_atom": 5.41, "band_gap_eV": 0.92, "gap_is_direct": false, "least_direct_gap_eV": 0.97, "density_g_per_cm3": 7.95, "volume_Å3_per_atom": 15.51, "magnetic_order": "ferromagnetic", "kind_of_order_is_decided_in_this_method": false, "net_moment_μB_per_formula_unit": 2.0, "formation_energy_with_spin_orbit_eV_per_atom": -2.355, "band_gap_with_spin_orbit_eV": 0.76, "dimensions_of_bonding": 3, "is_polar": false, "nearest_neighbours_Å": {"Ga–O": 1.84, "Np–O": 2.06, "Pb–O": 2.37}, "neighbours": {"Pb": "7 O at 2.37 to 2.87 Å", "Ga": "4 O (2 at 1.84 and 2 at 1.86 Å) [GaO₄ tetrahedron, angles 101 to 113°]", "Np": "6 O (2 at 2.06, 2 at 2.12 and 2 at 2.24 Å) [NpO₆ octahedron, angles 85 to 95°]", "O1": "2 Np at 2.12 Å (137° apart) and 1 Pb at 2.37 Å", "O2": "1 Ga at 1.84 Å, 1 Np at 2.24 Å and 2 Pb at 2.57 and 2.87 Å", "O3": "1 Ga at 1.86 Å, 1 Np at 2.06 Å and 1 Pb at 2.76 Å"}, "shortest_distances_of_other_pairs_Å": {"Pb–Ga": 3.54, "Ga–Np": 3.66, "Pb–Np": 3.7, "Np–Np": 3.94}, "lowest_mixture_of_other_formulas": [{"formula": "PbNpO4", "space_group": "Pbcm", "share_of_atoms": 0.375, "formation_energy_eV_per_atom": -2.509, "structure_is_by_analogy": true}, {"formula": "Ga2O3", "space_group": "C2/m", "share_of_atoms": 0.312, "formation_energy_eV_per_atom": -2.087, "structure_is_from": "the Materials Project"}, {"formula": "NpO2", "space_group": "Fm-3m", "share_of_atoms": 0.188, "formation_energy_eV_per_atom": -3.689, "structure_is_from": "the Materials Project"}, {"formula": "PbO", "space_group": "P4/nmm", "share_of_atoms": 0.125, "formation_energy_eV_per_atom": -1.248, "structure_is_from": "the Materials Project"}], "energy_above_that_mixture_meV_per_atom": 63}, "notes_on_the_results": {"notes": ["Through its 7 O, Pb shares edges with 2 Pb, 1 Ga and 4 Np, and corners with 4 Ga. Through its 4 O, Ga shares an edge with 1 Pb, and corners with 4 Pb and 4 Np. Through its 6 O, Np shares edges with 4 Pb, and corners with 4 Ga and 2 Np (Np–O–Np 137°).", "The formation energy is relative to fcc Pb, α-Ga, α-Np and O₂ molecules.", "The magnetic order is undecided, since the lowest states are too close to rank with confidence.", "The gap depends on the order: in r²SCAN and on the same k-points, another state, with opposed spins and no net moment, has a gap that is 0.07 eV wider.", "The band gap is indirect, from the zone-boundary point k = (0, 1, 0) to the zone-boundary point k = (0.5, 0.5, 0). Both edges of the gap belong to the majority spin. The least direct gap within one spin lies at the zone-boundary point k = (0, 1, 0). r²SCAN puts the filled 5f levels of neptunium too high and the empty ones too low, so the real gap may be much wider than r²SCAN's, as it was by 1.5 to 2 eV in our tests of three dioxides. Here k is in the reciprocal axes of the conventional cell.", "Spin–orbit coupling changes the gap by at most a third, and on average narrows the direct gaps by under a third of the least one, so the bands are taken not to be inverted by it."]}, "run_times": {"relaxation_and_ground_state": ["The learned potential PET-OMat, first guess at the structure, which DFT may not use (16 atoms): 9 s on 4 vCPUs (Intel Xeon).", "r²SCAN single point, 5 runs (16 atoms): from 25 s (48 k-points, light settings) to 1.9 min (4×4×4 k-mesh, spin-polarised, light settings) on 4 vCPUs (Intel Xeon), summing to 6.7 min.", "r²SCAN single point, 19 runs (spin-polarised): from 10 s (16 atoms, 48 k-points, light settings) to 6.7 min (32 atoms, 96 k-points) on 16 vCPUs, summing to 30 min.", "r²SCAN relaxation (16 atoms, 84 k-points, spin-polarised, 10 steps): 79 s on 16 vCPUs (AMD EPYC).", "r²SCAN single point with band energies, 3 runs (16 atoms, spin-polarised): from 11 s (48 k-points, bands at 15 k-points) to 44 s (192 k-points, bands at 41 k-points) on 16 vCPUs, summing to 94 s.", "r²SCAN+SOC single point with band energies, 2 runs (16 atoms, 48 k-points): 3.1 min (bands at 15 k-points) and 13 min (with a search for the band edges over many further k-points) on 16 vCPUs (Intel Xeon).", "Together these used 14 vCPU-hours."]}}